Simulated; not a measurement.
{"title": "Ga(CH₃)₃(g) + H* → Ga(CH₃)₂* + CH₄(g), at a surface Sn atom next to Ge on H-covered Ge(001)-2×1", "sort": "exchange with a surface group", "process": "epitaxy on Ge from the vapour, or its doping, pretreatment or contamination", "equation": "Ga(CH₃)₃(g) + H* → Ga(CH₃)₂* + CH₄(g)", "surface": "H-covered Ge(001)-2×1: rows of dimers, eight to a cell. Each dangling bond bears H. The site is the two atoms of one dimer (Sn and Ge), which each bear H. The step takes place at the first of those two atoms. In the equation, * marks a group on the surface.", "molecules": ["trimethylgallium"], "series": [{"series": "exchange with a surface group, as the reaction changes (crystal: Ge; face: (001)-2×1; cover of the other sites: H; at a surface Sn atom next to Ge)", "what_changes": "the reaction", "here": "Ga(CH₃)₃(g) + H* → Ga(CH₃)₂* + CH₄(g)"}, {"series": "exchange with a surface group, as the site's atoms change (reaction: Ga(CH₃)₃(g) + H* → Ga(CH₃)₂* + CH₄(g); crystal: Ge; face: (001)-2×1; cover of the other sites: H)", "what_changes": "the site's atoms", "here": "at a surface Sn atom next to Ge"}], "method": {"slab": "The slab has 7 atomic layers, and was built at the bulk's r²SCAN+rVV10 lattice constants. Its lowest two layers are held, as is the underside's ending of H. The top's reconstruction and cover were chosen, and weren't tested against others. For this record DFT relaxed all but the 64 held atoms of the slab's 160 (SnGe₁₁₁H₄₈), in a periodic cell of 16.00 by 16.00 Å at 90° (2.56 nm²) that is 27.5 Å high.", "dft": "Plane-wave PAW DFT in our DFT code, with a cutoff of 510 eV (around which the plane waves fade out), the single k-point (0.25, 0.25), Gaussian smearing of 0.02 eV and a dipole correction. Each gas is one molecule in a box, at the same cutoff. Structures were converged on r²SCAN+rVV10's own forces, to 0.03 eV/Å unless a doubt says otherwise, by our optimiser, in which a learned potential only chooses the next point. Each energy is then a single point with a search for lower electronic states, magnetic ones included. The values in HSE06-D3(BJ), rev-vdW-DF2, RPBE and ωB97M-V are such single points on r²SCAN+rVV10's structures, and not those methods' own minima or saddles. RPBE has no dispersion term, so can put a state that dispersion binds, as it does a large adsorbed molecule, far too high.", "search": "Paths were searched with the potential PET-MAD (PET-MAD-S 1.6, learned from r²SCAN without spin), with D3(BJ) added. From 1 choice of reacting atoms it relaxed 144 poses with the bonds half made, tried to climb from 17 of them to saddles, and drove the bonds from 10 other starts, and found 11 paths, repeats included. 3 of the lowest paths were then tried in DFT. The record gives one that runs downhill from the gas if there is one, and otherwise the lowest, preferring those without side reactions. Each saddle has a negative curvature in DFT, and was followed down on both sides. A lower path, or another reaction altogether, may exist. Any barrier between the gas and the path's start wasn't searched for in DFT.", "clusters": "A value “on a cluster” is the slab's in ωB97M-V, plus the named method's less ωB97M-V's on C3H19GaGe3Sn, which is cut from each structure around the reacting atoms, with H on its 8 cut bonds. A gas is its own cluster. Those runs are our DFT code's, all-electron and scalar-relativistic, with the functionals in x2c-TZVPPall with added diffuse functions, and with no counterpoise correction. CCSD(T) is on restricted Hartree–Fock orbitals, with a frozen core and frozen natural orbitals, in x2c-TZVPPall, and MP2 adds the step to x2c-QZVPPall with diffuse functions, without extrapolating. Whatever the cluster leaves out, such as most of a molecule's binding by dispersion, stays the hybrid's. As a test of the cut, the change from r²SCAN+rVV10 to ωB97M-V in the barrier differs by 0.03 eV between cluster and slab, or 4% of that value.", "zero_point_terms": "They are harmonic, from the vibrations of 19 atoms at and around the reacting bonds, with all the others held. Each is for r²SCAN+rVV10's own states, and needn't suit a method whose value is between others.", "warnings": "The optimiser's points go through the program's interface for dynamics, which can warn of a trajectory's energy whenever the search jumps to an unrelated structure. A real change of electronic state at a given structure shows against its single point, and is then listed as a doubt."}, "known_errors": ["This sort of step hasn't been checked against measurements. Where 17 of our saddles' energies from the gas were set against experiments, mostly for small molecules on silicon and metals, r²SCAN+rVV10 was off by 0.38 eV on average (70% of their mean size), and too low in 16. On the same structures the error was 0.30 eV (55%) in rev-vdW-DF2, 0.28 eV (51%) in RPBE.", "In 94 random steps of this kind, a second search with two to four times the tries found a path more than 0.1 eV lower, or one with no barrier, in 6, where barriers averaged 1.0 eV. Six slower ones hadn't ended, and neither search can find a mechanism that wasn't among its routes.", "On our structures, mostly of non-metals, VASP's single points repeated 133 of r²SCAN+rVV10's barriers to 0.008 eV on average (1% of their mean size), and 159 reaction energies to 0.012 eV (1%). A finer k-mesh moved such values by under 0.01 eV on average (under 1%), and by 0.17 eV at most.", "Energies are electronic ones, extrapolated to no smearing, with no zero-point, thermal or entropy terms and no spin–orbit coupling. They hold for this slab and coverage, and the slab's size wasn't varied for this case."], "reacting_bonds": {"site_and_mechanism": "the two bonds swap partners", "bonds_to_form": ["Ga161–Sn11", "C162–H159"], "bonds_to_break": ["Ga161–C162", "Sn11–H159"]}, "outcome": "One saddle was found on the path.", "values": [{"quantity": "barrier", "definition": "The energy of the saddle less that of the path's start.", "eV": {"r²SCAN+rVV10": 0.77, "CCSD(T) on a cluster": 1.02, "HSE06-D3(BJ)": 0.82, "rev-vdW-DF2": 0.69, "RPBE": 0.71, "ωB97M-V": 1.09}, "agreement": "The slab's 4 methods with dispersion span 0.40 eV, or 52% of r²SCAN+rVV10's value.", "zero_point_term_to_add_eV": {"r²SCAN+rVV10": 0.0}}, {"quantity": "saddle's energy from the gas", "definition": "The energy of the saddle less that of the reactants apart. It's negative where the saddle lies below the gas's level.", "eV": {"r²SCAN+rVV10": 0.21, "CCSD(T) on a cluster": 0.42, "HSE06-D3(BJ)": 0.16, "rev-vdW-DF2": 0.23, "RPBE": 1.05, "ωB97M-V": 0.52}, "agreement": "The slab's 4 methods with dispersion agree on the sign, and span 0.36 eV, or 171% of r²SCAN+rVV10's value. RPBE, without dispersion, has the same sign as r²SCAN+rVV10.", "zero_point_term_to_add_eV": {"r²SCAN+rVV10": 0.04}}, {"quantity": "reverse barrier", "definition": "The energy of the saddle less that of the path's end.", "eV": {"r²SCAN+rVV10": 1.64, "CCSD(T) on a cluster": 1.84, "HSE06-D3(BJ)": 1.71, "rev-vdW-DF2": 1.64, "RPBE": 1.91, "ωB97M-V": 1.88}, "agreement": "The slab's 4 methods with dispersion span 0.24 eV, or 15% of r²SCAN+rVV10's value.", "zero_point_term_to_add_eV": {"r²SCAN+rVV10": -0.11}}, {"quantity": "largest rise", "definition": "Each method's own largest rise from one state to a later one, between the reactants and the products, among the states that it calculated. In r²SCAN+rVV10 it's from the path's start to the saddle.", "eV": {"r²SCAN+rVV10": 0.77, "CCSD(T) on a cluster": 1.02, "HSE06-D3(BJ)": 0.82, "rev-vdW-DF2": 0.69, "RPBE": 1.05, "ωB97M-V": 1.09}, "agreement": "The slab's 4 methods with dispersion span 0.40 eV, or 52% of r²SCAN+rVV10's value.", "zero_point_term_to_add_eV": {"r²SCAN+rVV10": 0.0}}, {"quantity": "adsorption energy", "definition": "The energy of the path's start less that of the reactants apart. It's negative where the gas binds, before it reacts. Only places near the reacting sites were searched.", "eV": {"r²SCAN+rVV10": -0.56, "CCSD(T) on a cluster": -0.6, "HSE06-D3(BJ)": -0.65, "rev-vdW-DF2": -0.46, "RPBE": 0.34, "ωB97M-V": -0.56}, "agreement": "The slab's 4 methods with dispersion agree on the sign, and span 0.19 eV, or 34% of r²SCAN+rVV10's value. RPBE, without dispersion, has the opposite sign to r²SCAN+rVV10.", "zero_point_term_to_add_eV": {"r²SCAN+rVV10": 0.05}}, {"quantity": "reaction energy", "definition": "The energy of the products apart less that of the reactants apart. It's negative where the step releases energy. The surface after was relaxed from this path's end, and may not be in its lowest form.", "eV": {"r²SCAN+rVV10": -1.28, "CCSD(T) on a cluster": -1.27, "HSE06-D3(BJ)": -1.4, "rev-vdW-DF2": -1.3, "RPBE": -0.91, "ωB97M-V": -1.2}, "agreement": "The slab's 4 methods with dispersion agree on the sign, and span 0.20 eV, or 16% of r²SCAN+rVV10's value. RPBE, without dispersion, has the same sign as r²SCAN+rVV10.", "zero_point_term_to_add_eV": {"r²SCAN+rVV10": 0.11}}, {"quantity": "reaction energy before anything leaves", "definition": "The energy of the path's end less that of the reactants apart.", "eV": {"r²SCAN+rVV10": -1.43, "CCSD(T) on a cluster": -1.42, "HSE06-D3(BJ)": -1.55, "rev-vdW-DF2": -1.41, "RPBE": -0.86, "ωB97M-V": -1.36}, "agreement": "The slab's 4 methods with dispersion agree on the sign, and span 0.19 eV, or 13% of r²SCAN+rVV10's value. RPBE, without dispersion, has the same sign as r²SCAN+rVV10.", "zero_point_term_to_add_eV": {"r²SCAN+rVV10": 0.16}}, {"quantity": "desorption energy of what leaves", "definition": "The energy of the products apart less that of the path's end. It includes the surface's relaxation afterwards, and no barrier to it was searched for.", "eV": {"r²SCAN+rVV10": 0.15, "CCSD(T) on a cluster": 0.15, "HSE06-D3(BJ)": 0.15, "rev-vdW-DF2": 0.11, "RPBE": -0.06, "ωB97M-V": 0.16}, "agreement": "The slab's 4 methods with dispersion agree on the sign, and span 0.05 eV, or 33% of r²SCAN+rVV10's value. RPBE, without dispersion, has the opposite sign to r²SCAN+rVV10.", "zero_point_term_to_add_eV": {"r²SCAN+rVV10": -0.04}}], "rate_constants": {"about": "log₁₀ of rates in s⁻¹ over one saddle at one site, by harmonic transition-state theory. Each takes its method's energies, and r²SCAN+rVV10's quantum vibrations of the atoms that the zero-point terms cover, with those under 50 cm⁻¹ raised to that. The spread is that of the methods with dispersion. It isn't the whole error, since tunnelling, other paths, anharmonic motion and the other atoms' entropy are left out. None is given where a barrier is too low for the theory, or from a molecule that the method binds by under 3kT. They haven't been checked against measurements, and aren't rates of growth or etching.", "tables": [{"of": "From the gas over the saddle. It's for a free site and an ideal gas at 1 Torr, and holds while adsorbed molecules mostly desorb again. None is given where they would mostly fill the site.", "rates": [{"celsius": 300, "log10_per_second": {"r²SCAN+rVV10": -2.3, "CCSD(T) on a cluster": -4.1, "HSE06-D3(BJ)": -1.9, "rev-vdW-DF2": -2.5, "RPBE": -9.7, "ωB97M-V": -5.0}, "spread_in_decades": 3.1}, {"celsius": 400, "log10_per_second": {"r²SCAN+rVV10": -1.9, "CCSD(T) on a cluster": -3.4, "HSE06-D3(BJ)": -1.5, "rev-vdW-DF2": -2.0, "RPBE": -8.2, "ωB97M-V": -4.2}, "spread_in_decades": 2.7}, {"celsius": 500, "log10_per_second": {"r²SCAN+rVV10": -1.6, "CCSD(T) on a cluster": -2.9, "HSE06-D3(BJ)": -1.3, "rev-vdW-DF2": -1.7, "RPBE": -7.1, "ωB97M-V": -3.6}, "spread_in_decades": 2.3}]}, {"of": "From the path's start over the saddle. The molecule can desorb instead, so this doesn't rank gases by how readily they react.", "rates": [{"celsius": 300, "log10_per_second": {"r²SCAN+rVV10": 5.7, "CCSD(T) on a cluster": 3.5, "HSE06-D3(BJ)": 5.2, "rev-vdW-DF2": 6.4, "RPBE": null, "ωB97M-V": 2.9}, "spread_in_decades": 3.5}, {"celsius": 400, "log10_per_second": {"r²SCAN+rVV10": 6.7, "CCSD(T) on a cluster": 4.8, "HSE06-D3(BJ)": 6.3, "rev-vdW-DF2": 7.3, "RPBE": null, "ωB97M-V": 4.3}, "spread_in_decades": 3.0}, {"celsius": 500, "log10_per_second": {"r²SCAN+rVV10": 7.4, "CCSD(T) on a cluster": 5.8, "HSE06-D3(BJ)": 7.1, "rev-vdW-DF2": 7.9, "RPBE": null, "ωB97M-V": 5.4}, "spread_in_decades": 2.5}]}]}, "states": {"about": "All of these are r²SCAN+rVV10's, unless a key names another method. An atom's number is its place in the cell, and a bonded neighbour is any atom within about 1.3 times the sum of the covalent radii, which at a saddle can be a mere contact. Energies count from the surface before the step, with any arriving gas far away. An imaginary wavenumber is from DFT's curvature along a direction that the optimiser's model gave, so its size is a lower limit. Stiff vibrations are the harmonic ones above 1300 cm⁻¹, of the atoms around the reacting bonds alone. Bader's charges are left out where their basins were doubtful, and on a slab with covalent bonds between like atoms, where their signs can mislead. Löwdin's are on another scale, and are too positive by the electrons that their orbitals miss, as their mean shows. A slab's gap and edges are those of the whole thin slab at its k-points, surface states and underside included, so they aren't the material's own. Those points omit Γ, so they can overstate even the slab's gap, and serve only to compare states. Where a molecule has no bound empty level, its LUMO is a state of its box. The dipole is the whole cell's, and is positive where its positive end is on top.", "in_order": [{"state": "the surface before the step", "is": "a minimum", "lengths_Å": {"Sn11–H159": 1.72}, "stiff_vibrations_per_cm": [1851, 2051], "bonded_neighbours_Å": {"Sn11": "H159 1.72, Ge23 2.61, Ge27 2.61, Ge12 2.67", "H159": "Sn11 1.72"}, "loewdin_charges_e": {"Sn11": 0.34, "H159": -0.07, "mean of all atoms": 0.03}, "gap_eV": {"r²SCAN+rVV10": 1.78, "HSE06-D3(BJ)": 2.17}, "band_edges_from_the_vacuum_eV": {"r²SCAN+rVV10": {"highest_filled": -5.12, "lowest_empty": -3.34}, "HSE06-D3(BJ)": {"highest_filled": -5.29, "lowest_empty": -3.12}}, "dipole_e_Å": 0.19}, {"state": "the arriving gas", "is": "a molecule of GaC₃H₉", "lengths_Å": {"Ga161–C162": 1.96}, "bonded_neighbours_Å": {"Ga161": "C166 1.96, C162 1.96, C170 1.96", "C162": "H164 1.09, H165 1.09, H163 1.09, Ga161 1.96"}, "loewdin_charges_e": {"Ga161": 0.96, "C162": -0.8, "mean of all atoms": 0.03}, "homo_lumo_gap_eV": {"r²SCAN+rVV10": 5.45, "HSE06-D3(BJ)": 6.18}}, {"state": "the path's start", "is": "a minimum", "energy_eV": -0.56, "lengths_Å": {"Ga161–Sn11": 3.49, "C162–H159": 2.81, "Ga161–C162": 1.97, "Sn11–H159": 1.76}, "bonded_neighbours_Å": {"Sn11": "H159 1.76, Ge23 2.61, Ge27 2.61, Ge12 2.66", "H159": "Sn11 1.76, Ga161 1.99", "Ga161": "C162 1.97, C170 1.97, C166 1.97, H159 1.99", "C162": "H165 1.09, H163 1.09, H164 1.09, Ga161 1.97"}, "loewdin_charges_e": {"Sn11": 0.41, "H159": -0.1, "Ga161": 0.79, "C162": -0.78, "mean of all atoms": 0.03}, "gap_eV": {"r²SCAN+rVV10": 1.78, "HSE06-D3(BJ)": 2.17}, "dipole_e_Å": 0.04, "other_bonds_since_the_reactants": "H159–Ga161 formed"}, {"state": "the saddle", "is": "a saddle", "energy_eV": 0.21, "lengths_Å": {"Ga161–Sn11": 2.92, "C162–H159": 1.61, "Ga161–C162": 2.15, "Sn11–H159": 2.07}, "angles_deg": {"C162–Ga161–Sn11": 92, "H159–Sn11–Ga161": 35, "Ga161–C162–H159": 52, "Sn11–H159–C162": 179}, "imaginary_wavenumber_per_cm": 993, "bonded_neighbours_Å": {"Sn11": "H159 2.07, Ge27 2.63, Ge23 2.63, Ge12 2.68", "H159": "Ga161 1.72, Sn11 2.07", "Ga161": "H159 1.72, C170 1.95, C166 1.95, C162 2.15", "C162": "H163 1.09, H165 1.09, H164 1.10, Ga161 2.15"}, "loewdin_charges_e": {"Sn11": 0.19, "H159": 0.12, "Ga161": 0.71, "C162": -0.7, "mean of all atoms": 0.03}, "gap_eV": {"r²SCAN+rVV10": 1.77, "HSE06-D3(BJ)": 2.16}, "dipole_e_Å": 0.53}, {"state": "the path's end", "is": "a minimum", "energy_eV": -1.43, "lengths_Å": {"Ga161–Sn11": 2.64, "C162–H159": 1.09, "Ga161–C162": 3.11, "Sn11–H159": 3.4}, "bonded_neighbours_Å": {"Sn11": "Ge27 2.63, Ge23 2.63, Ge12 2.69, Ga161 2.64", "H159": "C162 1.09", "Ga161": "C166 1.96, C170 1.96, Sn11 2.64", "C162": "H163 1.09, H165 1.09, H164 1.09, H159 1.09"}, "loewdin_charges_e": {"Sn11": 0.14, "H159": 0.19, "Ga161": 0.64, "C162": -0.63, "mean of all atoms": 0.03}, "gap_eV": {"r²SCAN+rVV10": 1.77, "HSE06-D3(BJ)": 2.16}, "dipole_e_Å": 0.6}, {"state": "the surface after the step", "is": "a minimum", "lengths_Å": {"Ga161–Sn11": 2.64}, "bonded_neighbours_Å": {"Sn11": "Ge23 2.63, Ge27 2.63, Ge12 2.69, Ga161 2.64", "Ga161": "C170 1.95, C166 1.95, Sn11 2.64"}, "loewdin_charges_e": {"Sn11": 0.13, "Ga161": 0.66, "mean of all atoms": 0.03}, "gap_eV": {"r²SCAN+rVV10": 1.77, "HSE06-D3(BJ)": 2.16}, "band_edges_from_the_vacuum_eV": {"r²SCAN+rVV10": {"highest_filled": -4.91, "lowest_empty": -3.14}, "HSE06-D3(BJ)": {"highest_filled": -5.08, "lowest_empty": -2.92}}, "dipole_e_Å": 0.48}, {"state": "the leaving gas", "is": "a molecule of CH₄", "lengths_Å": {"C162–H159": 1.09}, "bonded_neighbours_Å": {"H159": "C162 1.09", "C162": "H163 1.09, H164 1.09, H159 1.09, H165 1.09"}, "loewdin_charges_e": {"H159": 0.21, "C162": -0.65, "mean of all atoms": 0.04}, "homo_lumo_gap_eV": {"r²SCAN+rVV10": 9.73, "HSE06-D3(BJ)": 10.18}}]}, "structures": {"about": "Positions in Å of the reacting groups and the atoms that hold them, with the vacuum along +z. The slab is periodic in its plane, so two bonded atoms may be printed a cell apart. The minima and saddles are r²SCAN+rVV10's.", "the path's start": "Sn11 8.80 8.00 15.49; Ge12 11.45 8.00 15.37; Ge23 8.09 5.91 14.09; Ge27 8.09 10.09 14.09; H159 8.34 8.00 17.19; Ga161 6.67 8.00 18.26; C162 7.71 8.00 19.92; H163 8.34 8.89 20.01; H164 7.03 7.99 20.78; H165 8.35 7.12 20.01; C166 5.95 9.72 17.59; H167 6.60 10.55 17.86; H168 5.81 9.72 16.51; H169 4.97 9.91 18.04; C170 5.95 6.29 17.59; H171 4.97 6.09 18.04; H172 5.81 6.28 16.51; H173 6.60 5.45 17.86", "the saddle": "Sn11 8.70 8.00 15.63; Ge12 11.38 8.00 15.39; Ge23 8.10 5.96 14.09; Ge27 8.10 10.04 14.09; H159 8.51 8.01 17.68; Ga161 6.80 8.00 17.85; C162 8.40 8.02 19.29; H163 8.99 8.93 19.36; H164 7.70 8.00 20.13; H165 9.04 7.14 19.36; C166 6.05 9.80 17.73; H167 6.80 10.55 17.99; H168 5.68 10.01 16.72; H169 5.21 9.89 18.41; C170 6.06 6.20 17.74; H171 5.21 6.12 18.43; H172 5.70 5.98 16.74; H173 6.81 5.46 18.02", "the path's end": "Sn11 8.65 8.00 15.63; Ge12 11.34 8.00 15.41; Ge23 8.10 5.97 14.06; Ge27 8.10 10.03 14.06; H159 9.16 7.99 19.00; Ga161 6.96 8.00 17.66; C162 8.93 8.01 20.07; H163 9.35 8.92 20.49; H164 7.86 7.99 20.25; H165 9.39 7.13 20.53; C166 6.28 9.75 18.20; H167 7.09 10.39 18.55; H168 5.83 10.24 17.33; H169 5.52 9.66 18.98; C170 6.29 6.25 18.21; H171 5.53 6.34 18.99; H172 5.84 5.75 17.34; H173 7.10 5.61 18.56"}, "run_times": ["relaxations with the learned potential PET-MAD and D3(BJ) (160 atoms): 27 s on 8 vCPUs (AMD EPYC).", "search for the step's paths with the learned potential PET-MAD and D3(BJ) (173 atoms): 1,474 s on 16 vCPUs (AMD EPYC).", "r²SCAN+rVV10 relaxation in our DFT code, with the learned potential PET-MAD choosing the steps, 5 runs (160 to 173 atoms): 154 to 201 s each on 16 vCPUs (AMD EPYC, Intel Xeon 6975P-C).", "r²SCAN+rVV10 single point in our DFT code, with a search for lower electronic states, 8 runs (160 to 173 atoms): 228 to 778 s each on 16 vCPUs (AMD EPYC, AMD EPYC 9755, Intel Xeon, Intel Xeon 6975P-C, Intel Xeon Platinum 8488C).", "r²SCAN+rVV10 relaxation of a molecule in our DFT code, with the learned potential PET-MAD choosing the steps, 2 runs (5 to 13 atoms): 19 to 20 s each on 8 vCPUs (AMD EPYC).", "r²SCAN+rVV10 single point of a molecule in our DFT code, with a search for lower electronic states, 2 runs (5 to 13 atoms): 30 to 58 s each on 8 vCPUs (AMD EPYC, Intel Xeon).", "r²SCAN+rVV10 search for saddles and their ends in our DFT code, with the learned potential PET-MAD choosing the steps (173 atoms): 3,122 s on 16 vCPUs (Intel Xeon).", "rev-vdW-DF2 single point of a molecule in our DFT code, with a search for lower electronic states, 2 runs (5 to 13 atoms): 10 to 15 s each on 8 vCPUs (AMD EPYC).", "RPBE single point of a molecule in our DFT code, with a search for lower electronic states, 2 runs (5 to 13 atoms): 7 to 14 s each on 8 vCPUs (AMD EPYC).", "HSE06-D3(BJ) single point of a molecule in our DFT code, with a search for lower electronic states, 2 runs (5 to 13 atoms): 11 to 25 s each on 8 vCPUs (AMD EPYC).", "ωB97M-V single point of a molecule in our DFT code, with a search for lower electronic states, 2 runs (5 to 13 atoms): 27 to 55 s each on 8 vCPUs (AMD EPYC).", "rev-vdW-DF2 single point in our DFT code, with a search for lower electronic states (160 atoms): 245 s on 16 vCPUs (AMD EPYC).", "RPBE single point in our DFT code, with a search for lower electronic states (160 atoms): 249 s on 16 vCPUs (Intel Xeon).", "a run of our DFT code that needed more memory, 2 runs (160 atoms): 667 to 1,033 s each on 16 vCPUs (AMD EPYC, Intel Xeon).", "HSE06-D3(BJ) single point in our DFT code, with a search for lower electronic states (160 atoms): 2,155 s on 32 vCPUs (Intel Xeon).", "ωB97M-V single point in our DFT code, with a search for lower electronic states (160 atoms): 3,157 s on 32 vCPUs (AMD EPYC).", "rev-vdW-DF2 single points on 4 structures in our DFT code, with a search for lower electronic states (173 atoms): 1,290 s on 16 vCPUs (Intel Xeon 6975P-C).", "RPBE single points on 4 structures in our DFT code, with a search for lower electronic states (173 atoms): 1,027 s on 16 vCPUs (Intel Xeon).", "HSE06-D3(BJ) single points on 4 structures in our DFT code, with a search for lower electronic states (173 atoms): 176 s on one H100.", "ωB97M-V single points on 4 structures in our DFT code, with a search for lower electronic states (173 atoms): 550 s on one H100.", "r²SCAN+rVV10 force constants by finite differences in our DFT code, 5 runs (160 to 173 atoms): 1,401 to 7,205 s each on 16 vCPUs (AMD EPYC 9755, Intel Xeon).", "r²SCAN+rVV10 force constants by finite differences in our DFT code, 2 runs (5 to 13 atoms): 50 to 217 s each on 8 vCPUs (AMD EPYC).", "single points of a molecule or a capped cluster in HSE06-D3(BJ), ωB97M-V, r²SCAN+rVV10, in a triple-zeta basis, in our DFT code, 7 runs (5 to 27 atoms): 9 to 90 s each on 8 vCPUs (AMD EPYC, AMD EPYC 9755, Intel Xeon).", "CCSD(T) of a molecule or a capped cluster in a triple-zeta basis, with MP2 in a quadruple-zeta one, in our DFT code (14 atoms): 44 s on 16 vCPUs (Intel Xeon).", "CCSD(T) of a molecule or a capped cluster in a triple-zeta basis, with MP2 in a quadruple-zeta one, in our DFT code, 2 runs (5 to 13 atoms): 3 to 70 s each on 8 vCPUs (AMD EPYC, AMD EPYC 9755).", "CCSD(T) of a molecule or a capped cluster in a triple-zeta basis, with MP2 in a quadruple-zeta one, in our DFT code, 4 runs (22 to 27 atoms): 91 to 233 s each on 32 vCPUs (AMD EPYC, Intel Xeon)."]}